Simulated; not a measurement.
{"formula": "NaCaTiTaO6", "space_group": "Pc", "property": "effective masses", "method": {"name": "r²SCAN without spin–orbit coupling or phonons, as the bare bands' conductivity masses, averaged over each edge's carriers at 300 K", "program": "The DFT code and BoltzTraP2 26.3.1", "known_error": "We have no test on bands as narrow as its holes', whose masses depend strongly on the functional, and whose real carriers often hop as small polarons, while in our tests the electrons' masses of 12 semiconductors were 8% off HSE06's."}, "notes": ["A carrier's mass is the harmonic mean over directions.", "The distance to the next band is the least at one k-point, among the states within 0.1 eV of the edge.", "Spin–orbit coupling on its heavy atoms can change the masses markedly.", "Coordinates of k are in the reciprocal axes of the conventional cell.", "The remaining notes are on the crystal's structure and ground state.", "The gap in r²SCAN is typically 20 to 30% too narrow, by our tests."], "values": {"electron_mass_mₑ": 0.86, "electron_masses_by_direction_mₑ": {"normal to the ab plane": 0.54, "along b": 1.2, "along a": 1.2}, "electron_density_of_states_mass_mₑ": 1.7, "effective_density_of_conduction_states_at_300_K_per_cm3": 5.5e+19, "conduction_bottom_at": "Γ", "distance_to_the_next_conduction_band_eV": 0.0, "hole_mass_mₑ": 5.2, "hole_masses_by_direction_mₑ": {"at 8° from a": 4.7, "at 8° from the normal to the ab plane": 5.4, "along b": 5.6}, "hole_density_of_states_mass_mₑ": 13, "effective_density_of_valence_states_at_300_K_per_cm3": 1.2e+21, "valence_top_at": "near k = (0.01, 0, 0.22)", "distance_to_the_next_valence_band_eV": 0.0}, "structure": {"cell": {"a": 5.402, "b": 5.497, "c": 9.395, "beta": 125.01}, "sites": [["Na", "2a", 0, 0.2262, 0], ["Ca", "2a", 0.486, 0.2976, 0.4994], ["Ti", "2a", 0.2407, 0.2459, 0.7516], ["Ta", "2a", 0.7408, 0.2416, 0.2488], ["O", "2a", 0.0045, 0.4649, 0.7866], ["O", "2a", 0.0888, 0.0411, 0.2916], ["O", "2a", 0.4287, 0.4638, 0.2143], ["O", "2a", 0.5036, 0.0471, 0.7085], ["O", "2a", 0.569, 0.2682, 0.9986], ["O", "2a", 0.9222, 0.2327, 0.5016]], "relaxed_in": "r²SCAN", "starting_structure": "a calculated one from the Materials Project"}, "ground_state": {"method": "r²SCAN", "program": "dft", "energy_above_hull_meV_per_atom": 12, "magnetic_order": "none"}, "run_times": {"this_property": ["r²SCAN single point with band energies, 6 runs (20 atoms, 36 k-points): from 17 s (bands at 42 k-points) to 84 s (bands at 320 k-points) on 16 vCPUs (Intel Xeon), summing to 4.0 min.", "r²SCAN single point with band energies (20 atoms, 36 k-points, bands at 1 k-point): 21 s on 4 vCPUs (Intel Xeon).", "BoltzTraP2, band interpolation and Boltzmann transport (20 atoms, 12 bands, 637 irreducible k-points): 30 s on 4 vCPUs (AMD EPYC).", "Together these used 68 vCPU-minutes."]}}